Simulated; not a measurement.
{"formula": "TlHfPS5", "space_group": "P-1", "property": "relaxed structure and formation energy", "method": {"name": "r²SCAN+rVV10", "program": "our DFT code"}, "notes": ["A learned potential took the relaxation's first steps, and DFT finished it. No distortion of lower symmetry was looked for, except any that an order of spins or orbitals brings, so the crystal may be unstable against one.", "The values with spin–orbit coupling rest on a further run, with no atom moved. All the others leave it out. In our tests on six compounds, our DFT code and VASP differed by 0.01 eV per atom on average in the coupling's effect on the formation energy.", "The hull is built from a list of measured and predicted phases of these elements, in the same method. Most of those were relaxed by a learned potential and then loosely by DFT, which in a few left the potential's cell as it was.", "In our tests the cohesive energies of 22 transition metals missed by 0.4 eV per atom on average, and a compound carries its elements' errors in proportion.", "Without spin–orbit coupling, which lowers free atoms of Tl, Pb, Bi and Po, the cohesive energy is too high.", "A label such as S1 counts that element's sites, in the structure's order.", "Our list of phases has no other structure of this formula, so none was compared.", "The gap in r²SCAN+rVV10 is typically 20 to 30% too narrow, by our tests."], "structure": {"cell": {"a": 6.23, "b": 7.336, "c": 9.195, "alpha": 106.44, "beta": 97.68, "gamma": 91.37}, "sites": [["Tl", "2i", 0.2262, 0.1876, 0.4486], ["Hf", "2i", 0.005, 0.7727, 0.0025], ["P", "2i", 0.2258, 0.5997, 0.2764], ["S", "2i", 0.1038, 0.4387, 0.8194], ["S", "2i", 0.176, 0.9556, 0.8631], ["S", "2i", 0.2668, 0.6739, 0.5027], ["S", "2i", 0.3556, 0.799, 0.1883], ["S", "2i", 0.3501, 0.3436, 0.1773]], "relaxed_in": "r²SCAN+rVV10", "before_relaxation": {"source": "a guess, made by putting other elements into another crystal's structure, and relaxing or resizing it with learned potentials", "space_group": "P-1", "cell": {"a": 6.456, "b": 7.392, "c": 9.558, "alpha": 109.04, "beta": 99.04, "gamma": 91.47}, "sites": [["Tl", "2i", 0.2222, 0.2189, 0.4437], ["Hf", "2i", 0.0019, 0.7731, 0.0039], ["P", "2i", 0.2253, 0.6159, 0.2742], ["S", "2i", 0.0951, 0.4302, 0.8233], ["S", "2i", 0.1673, 0.9459, 0.8685], ["S", "2i", 0.2701, 0.6984, 0.4963], ["S", "2i", 0.3454, 0.8115, 0.1904], ["S", "2i", 0.3463, 0.3583, 0.1763]]}}, "values": {"formation_energy_eV_per_atom": -0.941, "energy_above_hull_meV_per_atom": 0, "cohesive_energy_eV_per_atom": 4.44, "band_gap_eV": 2.14, "gap_is_direct": false, "least_direct_gap_eV": 2.27, "density_g_per_cm3": 4.78, "volume_Å3_per_atom": 24.92, "magnetic_order": "none", "formation_energy_with_spin_orbit_eV_per_atom": -0.919, "band_gap_with_spin_orbit_eV": 2.13, "least_direct_gap_with_spin_orbit_eV": 2.27, "dimensions_of_bonding": 3, "is_polar": false, "nearest_neighbours_Å": {"P–S": 1.98, "Hf–S": 2.42, "Tl–S": 3.2}, "neighbours": {"Tl": "7 S at 3.20 to 3.58 Å [2 more S at 3.93 to 3.95 Å]", "Hf": "6 S (2 at 2.42, 2 at 2.55 and 2 at 2.69 Å) [HfS₆ octahedron, uneven bonds, angles 78 to 101°]", "P": "4 S (1 at 1.98, 2 at 2.06 and 1 at 2.10 Å)", "S1": "1 P at 2.10 Å, 2 Hf at 2.69 Å and 1 Tl at 3.58 Å", "S2": "2 Hf at 2.42 Å (88° apart) and 1 Tl at 3.44 Å", "S3": "1 P at 1.98 Å and 3 Tl (1 at 3.23, 1 at 3.31 and 1 at 3.46 Å)", "S4 and S5": "1 P at 2.06 Å, 1 Hf at 2.55 Å (P–S–Hf 90 to 91°) and 1 Tl at 3.20 to 3.36 Å"}, "shortest_distances_of_other_pairs_Å": {"Hf–Hf": 3.35, "Tl–P": 3.79}, "lowest_mixture_of_other_formulas": [{"formula": "Tl3Hf2P5S18", "space_group": "Cc", "share_of_atoms": 0.583, "formation_energy_eV_per_atom": -0.689, "structure_is_by_analogy": true}, {"formula": "HfS2", "space_group": "P-3m1", "share_of_atoms": 0.25, "formation_energy_eV_per_atom": -1.806, "structure_is_from": "the Materials Project"}, {"formula": "Tl3PS4", "space_group": "Pnma", "share_of_atoms": 0.167, "formation_energy_eV_per_atom": -0.512, "structure_is_from": "the Materials Project"}], "energy_above_that_mixture_meV_per_atom": -2}, "notes_on_the_results": {"notes": ["Through its 7 S, Tl shares edges with 2 Tl, 2 Hf and 2 P, and corners with 2 Tl, 2 Hf and 2 P. Through its 6 S, Hf shares edges with 2 Tl, 2 Hf and 2 P, and corners with 2 Tl. Through its 4 S, P shares edges with 2 Tl and 2 Hf, and corners with 2 Tl.", "The formation energy is relative to hcp Tl, hcp Hf, black P (measured enthalpies usually start from red P or else from white P, which lies higher) and orthorhombic S₈.", "No moments survive from a start with parallel spins.", "The band gap is indirect, from a point near k = (0.42, −0.25, 0.15) to the zone-boundary point k = (0, 0, 0.5). The least direct gap lies at the zone-boundary point k = (0, 0, 0.5). Here k is in the reciprocal axes of the conventional cell."], "on_the_method": {"known_error": "On compounds with a large volume per atom in our tests, it missed measured formation enthalpies by 0.06 eV per atom and volumes by 1.7% on average. Its competing phases and elements may have used any of our builds. Put on one zero, their energies agreed within 0.13 meV per atom in nine of ten, but about one magnetic run in fifty ended in another state."}}, "run_times": {"relaxation_and_ground_state": ["The learned potential PET-MAD, first guess at the structure, which DFT may not use (16 atoms): 13 s on 4 vCPUs (AMD EPYC).", "Our DFT code, r²SCAN+rVV10 single point (16 atoms, 30 k-points, spin-polarised): 13 s on 16 vCPUs (Intel Xeon).", "Our DFT code, r²SCAN+rVV10 single point (16 atoms, 18 k-points): 12 s on 4 vCPUs (Intel Xeon).", "Our DFT code, r²SCAN+rVV10 relaxation, 2 runs (16 atoms): 18 s (105 k-points, 2 steps) and 33 s (30 k-points, 9 steps) on 16 vCPUs (Intel Xeon).", "Our DFT code, r²SCAN+rVV10 single point with band energies, 3 runs (16 atoms, 24 k-points): from 9 s (bands at 15 k-points) to 19 s (bands at 106 k-points) on 16 vCPUs (Intel Xeon), summing to 40 s.", "Our DFT code, r²SCAN+rVV10+SOC single point with band energies (16 atoms, 18 k-points, bands at 14 k-points): 14 s on 16 vCPUs (Intel Xeon).", "Together these used 33 vCPU-minutes."]}}